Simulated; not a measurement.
{"formula": "In3Se2S2", "space_group": "C2/m", "property": "relaxed structure and formation energy", "method": {"name": "r²SCAN+rVV10", "program": "dft", "known_error": "On compounds with a large volume per atom in our tests, it missed measured formation enthalpies by 0.06 eV per atom and volumes by 1.7% on average. Its competing phases and elements may have used any of our builds. Put on one zero, their energies agreed within 0.13 meV per atom in nine of ten, but about one magnetic run in fifty ended in another state."}, "notes": ["The hull is built from a list of measured and predicted phases of these elements, in the same method. Most of those were relaxed by a learned potential and then loosely by DFT, which in a few left the potential's cell as it was.", "The states at the Fermi level are averaged over about 0.1 eV.", "A label such as In1 counts that element's sites, in the structure's order.", "The formation energy is relative to fcc In, trigonal Se and orthorhombic S₈."], "structure": {"cell": {"a": 13.705, "b": 4.487, "c": 6.554, "beta": 105.6}, "sites": [["In", "2a", 0, 0, 0], ["In", "4i", 0.3688, 0, 0.5368], ["Se", "4i", 0.4364, 0, 0.1956], ["S", "4i", 0.1728, 0, 0.3161]], "relaxed_in": "r²SCAN+rVV10", "before_relaxation": {"source": "a calculated one from the Alexandria database", "space_group": "C2/m", "cell": {"a": 13.897, "b": 4.614, "c": 6.646, "beta": 106}, "sites": [["In", "2a", 0, 0, 0], ["In", "4i", 0.3681, 0, 0.5297], ["Se", "4i", 0.4392, 0, 0.1944], ["S", "4i", 0.1716, 0, 0.3288]]}}, "values": {"formation_energy_eV_per_atom": -0.615, "energy_above_hull_meV_per_atom": 100, "cohesive_energy_eV_per_atom": 3.4, "band_gap_eV": 0.0, "states_at_fermi_level_per_eV_per_atom": 0.17, "unenhanced_sommerfeld_coefficient_mJ_per_K2_per_mol_of_atoms": 0.4, "density_g_per_cm3": 4.85, "volume_Å3_per_atom": 27.73, "magnetic_order": "none", "dimensions_of_bonding": 3, "is_polar": false, "nearest_neighbours_Å": {"In–S": 2.57, "In–Se": 2.64}, "neighbours": {"In1": "2 S at 2.69 Å and 4 Se at 2.84 Å [InS₂Se₄ octahedron, angles 75 to 105°]", "In2": "3 S (2 at 2.57 and 1 at 2.69 Å) and 2 Se at 2.64 and 2.77 Å [InS₃Se₂ trigonal bipyramid]", "Se": "4 In (1 at 2.64, 1 at 2.77 and 2 at 2.84 Å)", "S": "4 In (2 at 2.57 and 2 at 2.69 Å)"}, "shortest_distances_of_other_pairs_Å": {"In–In": 3.75}, "lowest_mixture_of_other_formulas": [{"formula": "In2S3", "space_group": "I4_1/amd", "share_of_atoms": 0.476, "formation_energy_eV_per_atom": -0.772, "structure_is_from": "the Materials Project"}, {"formula": "InSe", "space_group": "R3m", "share_of_atoms": 0.286, "formation_energy_eV_per_atom": -0.654, "structure_is_from": "the Materials Project"}, {"formula": "In2Se3", "space_group": "I4_1/amd", "share_of_atoms": 0.238, "formation_energy_eV_per_atom": -0.674, "structure_is_by_analogy": true}], "energy_above_that_mixture_meV_per_atom": 100}, "notes_on_the_results": {"notes": ["DFT reaches this structure both by itself and after a learned potential has taken the relaxation's first steps. No distortion of lower symmetry was looked for, except any that an order of spins or orbitals brings, so the crystal may be unstable against one.", "Through its 4 Se and 2 S, In1 shares edges with 6 In, and corners with 6 In (In–Se/S–In 127 to 163°). Through its 2 Se and 3 S, In2 shares edges with 5 In, and corners with 5 In (In–S/Se–In 122 to 163°).", "Another structure of this formula, one from Alexandria in space group C2/m too but with its atoms arranged differently, lies 68 meV per atom below the crystal. That structure has a formation energy of −0.683 eV per atom and 23.5 Å³ per atom, and is listed with 7 atoms in its primitive cell. On its own mesh of k-points, that structure's gap is zero in r²SCAN+rVV10.", "No moments survive from a start with parallel spins."]}, "run_times": {"relaxation_and_ground_state": ["The learned potential PET-MAD, first guess at the structure, which DFT may not use (7 atoms): 15 s on 4 vCPUs (AMD EPYC).", "r²SCAN+rVV10 single point, 3 runs (7 atoms): from 13 s (200 k-points, light settings) to 15 s (50 k-points, spin-polarised) on 4 vCPUs (AMD EPYC), summing to 43 s.", "r²SCAN+rVV10 single point, 2 runs (7 atoms): 10 s (450 k-points) and 10 s (200 k-points, spin-polarised, light settings) on 16 vCPUs (AMD EPYC).", "r²SCAN+rVV10 relaxation, 3 runs (7 atoms): from 10 s (225 k-points, 2 steps) to 23 s (225 k-points, 9 steps) on 16 vCPUs (AMD EPYC), summing to 43 s.", "r²SCAN+rVV10 single point with band energies (7 atoms, 240 k-points, bands at 325 k-points): 18 s on 16 vCPUs (AMD EPYC).", "Together these used 25 vCPU-minutes."]}}